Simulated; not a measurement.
{"formula": "Cu2CdSiS4", "space_group": "I-42m", "property": "band gap", "method": {"name": "HSE06, without phonons or spin–orbit coupling, but for the values that name the coupling", "program": "dft", "known_error": "In our tests on 80 compounds of Cu or Ag, HSE06 missed the measured gap by 0.35 eV on average, and was usually too narrow."}, "values": {"band_gap_eV": 2.31, "gap_type": "direct", "valence_top_at": "Γ", "conduction_bottom_at": "Γ", "least_direct_gap_eV": 2.31, "band_gap_with_spin_orbit_eV": 2.29}, "measured": ["Measured on Cu2CdSiS4 (Pmn21): band gap 2.52 eV (powder, UV/Vis/NIR diffuse reflectance).", "Measured on Cu2CdSiS4 (wurtz-stannite, Pmn21): band gap 2.45 eV (300 K, indirect).", "Measured on Cu2CdSiS4 (orthorhombic, Pmn21): band gap 2.45 eV."], "structure": {"cell": {"a": 5.457, "c": 10.252}, "sites": [["Cu", "4d", 0, 0.5, 0.25], ["Cd", "2a", 0, 0, 0], ["Si", "2b", 0, 0, 0.5], ["S", "8i", 0.2186, 0.2186, 0.3705]], "relaxed_in": "r²SCAN", "starting_structure": "a calculated one from the Alexandria database"}, "ground_state": {"method": "r²SCAN", "program": "dft", "energy_above_hull_meV_per_atom": 0, "band_gap_eV": 1.4, "magnetic_order": "none"}, "notes_on_the_results": {"notes": ["The gap with spin–orbit coupling is HSE06's, less the 0.02 eV that the coupling takes from the gap in r²SCAN on this structure."]}, "run_times": {"this_property": ["HSE06 single point with band energies (8 atoms, 5×5×5 k-mesh, bands at 3 k-points): 23 s on 16 vCPUs (AMD EPYC).", "r²SCAN+SOC single point with band energies (8 atoms, 75 k-points, with a search for the band edges over many further k-points): 18 s on 16 vCPUs (AMD EPYC).", "Together these used 11 vCPU-minutes.", "Of these, the runs added for a study of the band edges with spin–orbit coupling (methods run: r²SCAN+SOC) used 4.8 vCPU-minutes.", "A calculation may also rest on runs that weren't added for it."]}}